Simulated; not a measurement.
{"formula": "Ni8ZnP2", "space_group": "P-1", "property": "orbital make-up of the electronic states", "method": {"name": "r²SCAN, with Löwdin's projections of the states", "program": "our DFT code", "known_error": "In our tests on 61 crystals, our DFT code and VASP agreed within 0.05 eV on a centre and 1 point on a share nine times in ten, but another choice of orbitals often changes a share by 10 to 60% of itself, and typically moves a centre by 0.1 eV, or by 0.3 for an early metal's d and 0.7 for a metal's p."}, "notes": ["Our DFT code projects the states on free atoms' orbitals, made orthogonal by Löwdin's method, and our own script averages over energy, so counts and shares are approximate.", "A shell's centre is the mean energy of the middle 80% of its filled states, over all its element's atoms, and its marks are the means around their 10% and 90% points. Its count includes its share of the bonds, so a formally empty shell has one too.", "In our tests against measurement (in arXiv:1505.05245 and arXiv:2007.11150), r²SCAN put the d states of Zn and Cd 1.6 to 3.2 eV too high.", "Energies are from the Fermi level, and states are counted down to −12 eV, or −17 for Zn 3d and P 3p. A shell may have gaps between its marks, so its centre is a mean and needn't be a level. Weight in a distant band can pull a mark far out, and the centre too.", "Densities of states are of both spins, and are converged to about 5%, except beside narrow peaks and in dips. Those at the Fermi level are averaged over about 0.1 eV, so beside a steep edge they take in its tail.", "The rest of the states lies in shells that aren't named, such as most elements' outer s, or in no orbital, as between the atoms. Most metals' empty p shells aren't projected on, so their neighbours' counts and shares take in part of that weight."], "structure": {"cell": {"a": 4.312, "b": 4.938, "c": 6.376, "alpha": 109.48, "beta": 103.32, "gamma": 99.4}, "sites": [["Ni", "2i", 0.1451, 0.8914, 0.3582], ["Ni", "2i", 0.2031, 0.4192, 0.3809], ["Ni", "2i", 0.25, 0.5798, 0.9713], ["Ni", "2i", 0.3894, 0.8969, 0.7637], ["Zn", "1a", 0, 0, 0], ["P", "2i", 0.3939, 0.3059, 0.682]], "relaxed_in": "r²SCAN", "starting_structure": "a calculated one from the Alexandria database"}, "values": {"filled_shells": {"Ni 3d": {"electrons_per_atom": 8.9, "centre_eV": -2.01, "lower_mark_eV": -4.0, "upper_mark_eV": -0.6}, "Zn 3d": {"electrons_per_atom": 10.0, "centre_eV": -7.18, "lower_mark_eV": -7.4, "upper_mark_eV": -6.5}, "P 3p": {"electrons_per_atom": 3.8, "centre_eV": -5.89, "lower_mark_eV": -7.7, "upper_mark_eV": -2.5}}, "states_at_the_fermi_level_per_eV_per_atom": 0.63, "mean_states_per_eV_per_atom_in_ranges_from_the_fermi_level": {"−1.5 to 0 eV": 1.72, "−0.3 to 0 eV": 0.74, "0 to 0.3 eV": 0.53, "0 to 1.5 eV": 0.39}, "shares_at_the_fermi_level_percent": {"Ni 3d": 79, "P 3p": 8, "the rest": 13}, "states_at_the_fermi_level_per_eV_per_atom_of_its_element": {"Ni 3d": 0.68, "Zn 3d": 0.016, "P 3p": 0.27}}, "ground_state": {"method": "r²SCAN", "program": "our DFT code", "energy_above_hull_meV_per_atom": 53, "magnetic_order": "none"}, "notes_on_the_results": {"notes": ["Within 1.5 eV of the Fermi level the density of states, per eV and atom and averaged over about 0.1 eV, is highest (2.14) at −0.60 eV. Within 1.5 eV of the Fermi level it is lowest (0.30) at the upper end of that range."]}, "run_times": {"this_property": ["Our DFT code, r²SCAN single point with density of states (11 atoms, 432 k-points, 2,880-point k-mesh for the density of states): 84 s on 16 vCPUs (AMD EPYC)."]}}